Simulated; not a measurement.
{"formula": "CuInTiTe3", "space_group": "P2_1/m", "property": "band gap", "method": {"name": "HSE06, without phonons or spin–orbit coupling, but for the values that name the coupling", "program": "dft", "known_error": "In our tests HSE06 closed several narrow gaps, of up to 0.3 eV, and an optical one of 0.75 eV. A zero can also be false where the real crystal has a lower symmetry."}, "notes": ["The calculation keeps the crystal's symmetry, so it could miss a gap that needs orbitals or charges to order, or atoms to pair.", "The change that spin–orbit coupling makes to the gap is from HSE06 made self-consistent with it.", "A gap that the coupling opens usually lies between inverted bands.", "The remaining notes are on the crystal's structure and ground state.", "r²SCAN+rVV10 puts Cu's and Ag's filled d levels too high, so such a compound's gap is typically 0.6 to 1.1 eV too narrow, and can close."], "structure": {"cell": {"a": 8.587, "b": 3.961, "c": 9.825, "beta": 110.27}, "sites": [["Cu", "2e", 0.0784, 0.25, 0.0951], ["In", "2e", 0.2475, 0.25, 0.7603], ["Ti", "2e", 0.7061, 0.25, 0.6751], ["Te", "2e", 0.0842, 0.25, 0.3597], ["Te", "2e", 0.5433, 0.25, 0.3675], ["Te", "2e", 0.7521, 0.25, 0.9599]], "relaxed_in": "r²SCAN+rVV10", "starting_structure": "a calculated one from the Open Quantum Materials Database"}, "values": {"band_gap_eV": 0.0, "band_gap_with_spin_orbit_eV": 0.05}, "ground_state": {"method": "r²SCAN+rVV10", "program": "dft", "energy_above_hull_meV_per_atom": 67, "band_gap_eV": 0.0, "band_gap_with_spin_orbit_eV": 0.0, "magnetic_order": "none"}, "notes_on_the_results": {"notes": ["The bands touch, cross or nearly do, so any gap is under 0.05 eV.", "The band edges aren't followed once the gap has closed, so how far the bands overlap or have crossed is unknown."]}, "run_times": {"this_property": ["HSE06 single point with band energies (12 atoms, 48 k-points, bands at 11 k-points): 43 s on 16 vCPUs (AMD EPYC).", "HSE06 single point (12 atoms, 48 k-points): 32 s on 16 vCPUs (Intel Xeon).", "HSE06+SOC single point with band energies, 3 runs (12 atoms, 48 k-points): from 8.4 min (bands at 10 k-points) to 10 min (bands at 11 k-points) on 32 vCPUs (Intel Xeon), summing to 28 min.", "Together these used 16 vCPU-hours."]}}